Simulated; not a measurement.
{"formula": "Ca2Ta2O7", "space_group": "Fd-3m", "property": "infrared spectrum", "method": {"name": "r²SCAN, from the harmonic vibrations at Γ and the Born charges", "program": "dft", "known_error": "In our tests of r²SCAN on 200 measured infrared and Raman lines of 41 crystals, half of the frequencies were within 1.6% and nine in ten within 7%, soft ones worst, but no intensity was compared with a measurement."}, "notes": ["By symmetry, the optical modes are A1g + Eg + 4T2g, seen in Raman spectra alone; 7T1u, seen in infrared spectra alone; and 3A2u + 3Eu + 2T1g + 4T2u, seen in neither.", "The lines are at their harmonic, transverse frequencies. Stability away from Γ wasn't calculated. Only some are described one by one, mostly the strongest. Intensities are areas, averaged over directions and for a mole of the formula as it's written. A relative one has the largest as 100, and is null where symmetry forbids the line. Only the main shares of the kinetic energy are given. A line with no motion named may still stretch bonds.", "The values leave out spin–orbit coupling.", "The remaining notes are on the crystal's structure and ground state.", "A real form can lie above another if it is made at high pressure or temperature. DFT can also misrank two forms, as r²SCAN puts rutile above anatase, and hcp Co above bcc.", "The gap in r²SCAN is typically 20 to 30% too narrow, by our tests."], "caution": "Some of these results are doubtful; see the notes after them.", "values": {"infrared_active_lines": 7, "strongest_line_cm-1": 333, "its_intensity_km_per_mol": 5929, "total_intensity_km_per_mol": 17252, "highest_polar_longitudinal_frequency_cm-1": 779, "lines": [{"frequency_cm-1": 53, "symmetry": "T2u", "relative_intensity": null, "raman_active": false, "kinetic_energy": "Ta 95%"}, {"frequency_cm-1": 89, "symmetry": "T1u", "relative_intensity": 20, "raman_active": false, "kinetic_energy": "Ta 49%, Ca 35%, O 16%"}, {"frequency_cm-1": 140, "symmetry": "T1u", "relative_intensity": 83, "raman_active": false, "kinetic_energy": "Ca 50%, O 41%"}, {"frequency_cm-1": 275, "symmetry": "T1u", "relative_intensity": 8, "raman_active": false, "kinetic_energy": "O 87%"}, {"frequency_cm-1": 333, "symmetry": "T1u", "relative_intensity": 100, "raman_active": false, "kinetic_energy": "O 49%, Ca 25%, Ta 25%"}, {"frequency_cm-1": 374, "symmetry": "T1u", "relative_intensity": 11, "raman_active": false, "kinetic_energy": "O 78%"}, {"frequency_cm-1": 546, "symmetry": "T1u", "relative_intensity": 68, "raman_active": false, "kinetic_energy": "O 94%", "motion": "stretches Ta–O"}, {"frequency_cm-1": 911, "symmetry": "T2g", "relative_intensity": null, "raman_active": true, "kinetic_energy": "O 100%", "motion": "stretches Ta–O"}], "all_absorbing_lines_cm-1": [89, 140, 189, 275, 333, 374, 546], "their_relative_intensities": [20, 83, 0, 8, 100, 11, 68]}, "structure": {"origin_choice": 2, "cell": {"a": 10.432}, "sites": [["Ca", "16c", 0, 0, 0], ["Ta", "16d", 0.5, 0.5, 0.5], ["O", "8a", 0.125, 0.125, 0.125], ["O", "48f", 0.4326, 0.125, 0.125]], "relaxed_in": "r²SCAN", "starting_structure": "a measured one from the Crystallography Open Database"}, "ground_state": {"method": "r²SCAN", "program": "dft", "energy_above_hull_meV_per_atom": 15, "magnetic_order": "none"}, "notes_on_the_results": {"notes": ["The second strongest line, at 140 cm⁻¹, is 83% as strong as the strongest, so a small error could make them change places.", "The Born charges, as means over directions and each element's atoms, are 2.44 for Ca, 7.64 for Ta and −2.88 for O. A flat surface's strongest phonon polariton, at which the permittivity is −1, lies at 728 cm⁻¹.", "The remaining notes are on the crystal's structure and ground state.", "The crystal lies 15 meV per atom above another structure of this formula, one built by analogy with a form of Ca₂Nb₂O₇, in space group P2_1."]}, "run_times": {"this_property": ["r²SCAN DFPT Γ-point phonons, permittivity and Born charges with their ground state (22 atoms, 4×4×4 k-mesh, 4×4×4 k-mesh for the field's response in a reduced basis): 8.7 min on 16 vCPUs (Intel Xeon)."]}}